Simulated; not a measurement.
{"formula": "Cd4Te3Se", "space_group": "Pmm2", "property": "point defect", "of": {"defect": "Nd on Cd's site", "site": ["Cd", "1b", 0, 0.5, 0.0353]}, "method": {"name": "HSE06 supercell at one k-point, with the atoms held where r²SCAN+rVV10 left them after a search in PBEsol, and corrected for its size, with the 4f electrons of Nd held in the core, as many as Nd³⁺ has", "program": "VASP 6.6.1, with our DFT code for the band gap and the permittivities, and pydefect 0.10.1 for the correction", "known_error": "This sort of defect wasn't checked systematically, but donors' levels deeper than 0.1 eV were 0.3 eV from measured ones on average, and anion vacancies' 0.5 eV; any level at which the 4f shell of Nd gains or loses an electron is missing, and so is any charge that needs one."}, "notes": ["Charges from +1 to −1 were calculated, in a supercell of 48 atoms whose images lie 11.1 Å apart. There, at one mean-value k-point, away from Γ, VASP relaxed 13 defect structures with PBEsol, and then, with r²SCAN+rVV10, the best at each charge that the defect held. A relaxation stops, often at its first step in the second functional, once it is predicted to gain under 4 meV more in the first or 8 meV in the second, and that gain is counted. One that runs out of steps may have up to 50 meV left. The size correction (after Kumagai and Oba) uses a static permittivity of 10.4 to 10.5 by axis. Of three sites it is on the one that is lowest at a charge of +1, by 0.21 and 0.44 eV in PBEsol. Its other charges were started only there, and on another site its levels may differ.", "Only the nearest neighbours are listed, so longer bonds may be left out.", "A shallow level's depth isn't the hybrid's own, since the model takes its mass and permittivity from the study in r²SCAN.", "The remaining notes are on the crystal's structure and ground state.", "Without spin–orbit coupling, a narrow gap in r²SCAN+rVV10 of a compound of Sb, Te, Hg or Tl can be too wide as well as too narrow.", "With spin–orbit coupling a gap in r²SCAN+rVV10 is usually too narrow, so it needn't be nearer the real one than the gap without."], "caution": "Some of these results are doubtful; see the notes after them.", "structure": {"cell": {"a": 4.538, "b": 9.084, "c": 6.394}, "sites": [["Cd", "1a", 0, 0, 0], ["Cd", "1b", 0, 0.5, 0.0353], ["Cd", "2h", 0.5, 0.2618, 0.5], ["Te", "1c", 0.5, 0, 0.2603], ["Te", "2g", 0, 0.2581, 0.7595], ["Se", "1d", 0.5, 0.5, 0.2581]], "relaxed_in": "r²SCAN+rVV10", "starting_structure": "a calculated one from the Materials Project"}, "values": {"host_band_gap_eV": 1.39, "stable_charges": [1, 0], "transition_levels": [{"charges": "+1/0", "above_valence_band_eV": 1.38, "below_conduction_band_eV": 0.01, "kind": "shallow donor"}]}, "ground_state": {"method": "r²SCAN+rVV10", "program": "our DFT code", "energy_above_hull_meV_per_atom": 8, "magnetic_order": "none"}, "notes_on_the_results": {"notes": ["VASP then ran HSE06 on two of the defect's structures and on the perfect cell, with the atoms held. Those are the states that were stable in r²SCAN or might become so, and the hybrid hasn't tested any other charge. The valence-band top is the perfect cell's highest level, moved by r²SCAN's step from its k-point to the true top, and the gap of 1.4 eV is HSE06's by our DFT code. These values leave out spin–orbit coupling, which narrows the ground state's gap by 0.21 eV.", "As the Fermi level rises through the gap, the defect's charge goes from +1 to 0. (+1/0) is shallow: no deeper state of its electron was found, and a hydrogen-like model with a calculated band mass of 0.11 free-electron masses binds it by roughly 0.013 eV. No negative state was found to be stable in the gap.", "Counting from the valence-band top, the study from r²SCAN+rVV10's energies, in the same gap, has (+1/0) shallow, about 0.013 eV from the conduction-band bottom by a hydrogen-like model.", "At a charge of +1, it has 2 Se at 2.81 Å and 2 Te at 3.02 Å, where Cd had 2 Se at 2.68 Å and 2 Te at 2.82 Å.", "In HSE06 some of the charge is in a band at a charge of 0, so that state is left out.", "The 4f electrons of Nd are held in the core, so any band edge, level or trapping that they would bring is left out. At a charge of −1 the extra electrons spread widely from each of the search's usual starting structures that settled in PBEsol, whose conduction band lies too low. So four distorted starting structures were relaxed again at a k-point where that band lies 0.53 eV higher. The lowest structure that kept those electrons localised was relaxed in r²SCAN+rVV10 at the usual k-point, and kept them there too.", "These further numbers aren't settled. A state at a charge of 0 isn't counted, since some of the charge is in a band. If it is counted, then by HSE06's own states, at +1 and 0, (+1/0) lies 0.79 eV inside the conduction band. The energy of so spread an electron depends on the cell. At its one k-point, the perfect crystal's lowest empty level lies 1.03 eV above the conduction-band bottom, and the electron gains up to 0.08 eV by exchange with itself."]}, "run_times": {"this_property": ["Our DFT code, r²SCAN single point, 2 runs (8 atoms): 12 s (36 k-points) and 19 s (140 k-points) on 4 vCPUs.", "Our DFT code, r²SCAN single point with band energies, 3 runs (8 atoms): from 8 s (36 k-points, bands at 4 k-points) to 22 s (36 k-points, bands at 78 k-points) on 4 vCPUs, summing to 50 s.", "Our DFT code, HSE06 single point with band energies (8 atoms, 72 k-points, bands at 1 k-point): 98 s on 16 vCPUs (AMD EPYC).", "Our DFT code, r²SCAN DFPT Γ-point phonons, permittivity and Born charges with their ground state (8 atoms, 96 k-points, 350-point k-mesh for the density and further k-points of its own for the field's response): 18 min on 4 vCPUs (Intel Xeon 6975P-C).", "pydefect, finite-size charge corrections, 15 runs: 1 to 3 s each on 4 vCPUs (AMD EPYC), summing to 29 s.", "Its runs, timed or not, include those on the perfect crystal, and the semilocal search for the defect's structures."]}}